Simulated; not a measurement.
{"step": "SiIN(C(CH3)(NCH3))(CH3)* → SiN(C(CH3)(NCH3))(CH3)* + I*", "face": "NiSi₂(111)", "about": "Part of a network of reactions for the thermal atomic layer deposition of NiSi2 on itself. The slab was cut from the crystal at rev-vdW-DF2's lattice (a = 5.437 Å), and is 10.9 Å thick, with its lowest 50% of atoms held and Si outermost. In rev-vdW-DF2 it had the lowest surface energy of 18 endings of 9 low-index faces that aren't polar, each in its smallest cell, at chemical potentials midway between those of the film's equilibria with its two neighbouring solids. In rev-vdW-DF2's tests of this slab with Cl, CO and an adatom, a finer k-mesh than the energies' moved an energy of adsorption by up to 0.02 eV (2.5%), a wider cell (where the site was the same) by 0.009 eV (1.1%), and more held layers by 0.01 eV (1.2%), where the percentages are of those energies' mean size.", "method": "Plane-wave PAW DFT in our DFT code. rev-vdW-DF2 made the structures and vibrations, from starts that learned potentials proposed, and r²SCAN+rVV10, optB88-vdW and RPBE are single points on those structures. optB88-vdW is close kin to rev-vdW-DF2, so their agreement shows little, and RPBE has no dispersion, so it binds large fragments too weakly. A star marks what is adsorbed. Each fragment is alone in its cell on a clean face, where a film that grows is crowded and rough. Energies are electronic, with no zero-point energy unless they say so. The slab is Ni36Si72, with its lowest 54 atoms held, in a cell of 1.15 nm² by 30 Å, with a dipole correction. Its k-mesh is 2×2 shifted for structures and 3×3 shifted for energies, which are extrapolated from a Gaussian smearing of 0.2 eV. Each energy had a search for lower electronic states. rev-vdW-DF2's also tested for a magnet, and the other methods have spin only where it found one. Wavenumbers are with the slab held still, so by the reduced mass the stretch of a bond to one of its atoms is too low, by up to about half where that atom is much the lighter. Reactants and products are each at their lowest found, and apart, from runs that aren't among those timed here. Atoms count as bonded within 1.22 times the sum of their covalent radii plus 0.1 Å, and hollows of different stacking aren't told apart.", "search": "The learned potential PET-MAD began 18 scans and 40 guesses with the bonds half made, and refined the lowest, which it also tried at 24 other places. Another learned potential climbed from 32 copies of the lowest tops. DFT tried 4 of the lowest paths, and a lower one may exist. Moves between sites and conformers are taken to be faster than the step. One calculator jumped between all these structures, which is the likely cause of any warning on its trajectory's energy.", "known_errors": ["Against 15 barriers of small molecules on Ru, Rh, Ir and NiAl, derived from measurements (three are those of functionals that match molecular beams, one of them RPBE), the mean absolute error was 0.41 eV (46% of the mean size) in rev-vdW-DF2, 0.50 (55%) in r²SCAN+rVV10, 0.35 (39%) in optB88-vdW and 0.16 (18%) in RPBE. On average rev-vdW-DF2 put the 7 from the gas 0.56 eV (77%) too low, the 5 splittings on the surface 0.29 eV (31%) too low and the 3 recombinations 0.28 eV (22%) too high. In rev-vdW-DF2, 29 differences between them of over 0.2 eV (0.87 on average) were 58% off, and 86% had the right sign. So rev-vdW-DF2 missed our pass mark (0.2 eV and 25%, with differences under 50% off and 85% right in sign). RPBE met it. Trends between faces are barely tested. No measured case had a halogen, a precursor or a large ligand, or was on Mo or a silicide.", "A random 162 steps were searched again on PET-MAD alone, about three times as hard and from another seed. In rev-vdW-DF2 its top was over 0.1 eV lower (about 14% of a typical barrier) in 24, and that much higher in 11. Only 10 of the lower ones were converged saddles that lead to the products, and those were at most 0.5 eV lower.", "As a test of the program alone, VASP made r²SCAN+rVV10 single points on the same structures for 1099 steps of smaller fragments without spin. Its barriers differed from our DFT code's by a mean 0.004 eV (0.6% of their mean size), and by at most 0.03."], "outcome": "The top is a saddle that was converged on DFT's forces, with a negative curvature along its mode. DFT relaxations from its two sides gave the structures before and after it. Those could stop at 0.05 eV/Å, so either may be a shelf and no true minimum.", "top_above_the_reactants_eV": {"rev-vdW-DF2": 0.24, "r²SCAN+rVV10": 0.27, "optB88-vdW": 0.24, "RPBE": 0.19, "range": "0.08 eV, 34% of their mean size (0.03 eV without RPBE)"}, "reaction_energy_eV": {"rev-vdW-DF2": -0.08, "r²SCAN+rVV10": -0.14, "optB88-vdW": -0.06, "RPBE": -0.32, "range": "0.26 eV, 173% of their mean size (0.08 eV without RPBE)", "signs": "agree"}, "rates": {"about": "By transition-state theory, at kT/h over the highest in free energy of the top and the two sides, with no tunnelling, diffusion or count of equivalent paths. Where two fragments meet, a constant is per site, and is to be multiplied by both coverages. The adsorbate's atoms vibrate harmonically on a rigid slab, with imaginary modes and those under 50 cm⁻¹ raised to that, which understates the entropy of what is loosely bound.", "°C": [200, 300, 400], "forward": {"rev-vdW-DF2_zero_point_change_to_the_top_eV": -0.01, "rev-vdW-DF2_prefactor_over_the_top_at_300_°C_per_s": "2.1e+12", "log10_rate_constant_per_s": {"rev-vdW-DF2": [9.9, 10.4, 10.7], "r²SCAN+rVV10": [9.6, 10.1, 10.4], "optB88-vdW": [9.9, 10.3, 10.6], "RPBE": [10.4, 10.7, 11.0], "range": [0.8, 0.6, 0.6], "range_without_RPBE": [0.3, 0.3, 0.3]}}, "backward": {"rev-vdW-DF2_zero_point_change_to_the_top_eV": -0.01, "rev-vdW-DF2_prefactor_over_the_top_at_300_°C_per_s": "2.4e+12", "log10_rate_constant_per_s": {"rev-vdW-DF2": [9.1, 9.7, 10.1], "r²SCAN+rVV10": [8.2, 8.9, 9.5], "optB88-vdW": [9.3, 9.8, 10.2], "RPBE": [7.0, 8.0, 8.6], "range": [2.3, 1.8, 1.6], "range_without_RPBE": [1.1, 0.9, 0.7]}}}, "in_rev-vdW-DF2": {"apart": {"SiIN(C(CH3)(NCH3))(CH3)*": "N to 1 Si; Si to 1 Ni and 1 Si", "SiN(C(CH3)(NCH3))(CH3)*": "N to 1 Si; Si to 1 Ni and 2 Si", "I*": "I to 1 Si"}, "along_the_path": {"before": {"eV_against_the_top_on_the_structures_mesh": -0.26, "parting_Si16–I17_Å": 2.51, "bonded": "N to 1 Si; Si to 1 Ni and 1 Si"}, "top": {"eV_against_the_top_on_the_structures_mesh": 0.0, "parting_Si16–I17_Å": 2.88, "bonded": "N to 1 Si; Si to 1 Ni and 2 Si; I to 1 Si"}, "after": {"eV_against_the_top_on_the_structures_mesh": -0.43, "parting_Si16–I17_Å": 4.07, "bonded": "N to 1 Si; Si to 1 Ni and 2 Si; I to 1 Si"}}, "at_the_top": {"bonds_to_the_slab_Å": {"N5–Si(s)": [1.88], "Si16–Si(s)": [2.33, 2.43], "Si16–Ni(s)": [2.37], "I17–Si(s)": [3.11]}, "own_bonds_Å": {"C1–N5": 1.47, "N5–C6": 1.35, "C6–C7": 1.5, "C6–N11": 1.34, "N11–C12": 1.48, "N11–Si16": 1.84, "Si16–I17": 2.88}, "bader_charge_e": -0.43, "bader_charges_e": {"C1": 0.3, "N5": -1.37, "C6": 1.02, "C7": 0.02, "N11": -1.41, "C12": 0.3, "Si16": 0.82, "I17": -0.41}, "work_function_eV": {"clean": 4.74, "with_it": 3.75}, "d_band_centre_of_the_bonded_atoms_when_clean_eV": -2.67, "largest_move_of_a_slab_atom_Å": 0.14, "wavenumbers_cm-1": "44i 35 54 60 80 102 116 136 163 202 212 226 259 263 300 345 376 430 447 520 555 659 831 957 997 1022 1086 1095 1107 1116 1153 1349 1358 1382 1409 1414 1428 1440 1442 1449 1456 1500 2906 2936 2955 3000 3004 3008 3031 3052 3080", "structure_Å": "C1 0.00 0.00 2.52; H2 1.00 0.12 2.08; H3 0.12 -0.07 3.61; H4 -0.60 0.89 2.27; N5 -0.58 -1.24 1.98; C6 -1.44 -1.90 2.79; C7 -2.21 -1.16 3.84; H8 -3.28 -1.39 3.73; H9 -1.91 -1.46 4.86; H10 -2.09 -0.08 3.73; N11 -1.66 -3.21 2.63; C12 -2.77 -3.83 3.38; H13 -2.77 -4.90 3.18; H14 -2.65 -3.68 4.46; H15 -3.73 -3.41 3.05; Si16 -0.86 -4.32 1.40; I17 -0.64 -6.77 2.91; Si(s) -0.66 -1.35 0.10; Ni(s) -0.73 -3.47 -0.81; Si(s) 1.19 -4.65 0.13; Si(s) -2.65 -4.75 -0.02; Si(s) -0.71 -7.96 0.04"}}, "run_times": ["a search for a fragment's poses with the learned potential PET-MAD (125 atoms): 1,452 s on 16 vCPUs (AMD EPYC).", "a search for a step's saddles with the learned potential PET-MAD (125 atoms): 1,090 s on 16 vCPUs (AMD EPYC).", "rev-vdW-DF2 search for a saddle and its ends in our DFT code, with the learned potential PET-MAD choosing the steps, 2 runs (125 atoms): 448 to 2,956 s each on 16 vCPUs (AMD EPYC, Intel Xeon).", "rev-vdW-DF2 relaxation of a slab in our DFT code (108 atoms): 33 s on 16 vCPUs (AMD EPYC).", "rev-vdW-DF2 single point on a slab in our DFT code, with a search for lower electronic states, 3 runs (108 to 125 atoms): 26 to 418 s each on 16 vCPUs (AMD EPYC).", "r²SCAN+rVV10 single point on a slab in our DFT code, with a search for lower electronic states, 2 runs (108 to 125 atoms): 154 to 205 s each on 16 vCPUs (AMD EPYC).", "optB88-vdW single point on a slab in our DFT code, with a search for lower electronic states, 2 runs (108 to 125 atoms): 47 to 101 s each on 16 vCPUs (AMD EPYC, Intel Xeon).", "RPBE single point on a slab in our DFT code, with a search for lower electronic states, 2 runs (108 to 125 atoms): 34 to 62 s each on 16 vCPUs (AMD EPYC).", "searches for saddles and their ends with a learned potential, and not DFT (125 atoms): 29 s on one shared H100.", "rev-vdW-DF2 force constants of an adsorbate by finite differences in our DFT code, 3 runs (125 atoms): 687 to 1,173 s each on 16 vCPUs (AMD EPYC, Intel Xeon)."]}